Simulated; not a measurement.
{"material": "amorphous Si₈₇B₁₃ oxynitride with 28% N", "family": "silicate glasses and oxynitrides", "design": {"base": "Si", "second": "B", "second_percent": 13, "third": null, "third_percent": 0, "fourth": null, "fourth_percent": 0, "nitrogen": 28}, "nominal_atomic_percent": {"B": 4.82, "N": 17.62, "O": 45.31, "Si": 32.25}, "method": "One cell of this glass, which learned potentials quenched from the melt and DFT then relaxed. One cell's values scatter about the glass's. Springs kept the hot anions from pairing. So fast a quench leaves more disorder than a real glass has, and the composition may really crystallise or unmix. VASP then calculated the cells in r²SCAN+rVV10 at one k-point, without spin. A cell counts as relaxed if no force is over 0.15 eV/Å. A learned potential proposes how the ions follow a strain or a field, and directions in which it slides are pinned. That can leave one cell's modulus a fifth too high. The moduli are Voigt's averages, an upper bound. Neighbours are counted within 1.32 times the cation's usual distance to its three nearest anions, and their means are over the cations. The mean bond length averages each kind of bond's median. The formation energy is from the elements' crystals and molecules, whose runs had their own cutoff and k-meshes, with no correction. The electrons' responses are plain r²SCAN's. The spectrum is of independent electrons on a finer mesh, with the empty bands raised by HSE06's shift. Tauc's line is fitted where α is 30,000 to 200,000 per cm, and no gap is given where it ends well below the cells' lowest transitions. The index is at 633 nm, from ε∞ in a finite field, with that spectrum's dispersion.", "check_against_measurements": {"summary": "Against measurements on dense films and bulk glasses of oxides and oxynitrides, this method's mean error, and its root-mean-square error in a change, were: density 1% low and 5% (45 cases); Young's modulus 18% low and 21% (29 cases); index 1% high and 3% (34 cases); dielectric constant κ 3% low and 37% (76 cases); Tauc gap 13% low and 23% (31 cases, and 1 with no value). Over amorphous materials of all sorts, they were 1% high and 2% for 50 bond lengths, and 1% high and 13% for 53 coordination numbers. No formation energy or thermal conductivity was compared.", "properties": {"density": {"bar": "met", "least_change_taken_as_resolved": "12%"}, "Young's modulus": {"bar": "missed, with an error in a change of 21% (23% among films), against a bar of 11% and 64% for predicting no change", "least_change_taken_as_resolved": "26%"}, "refractive index": {"bar": "missed, with an error in a change of 4.1% among films, against a bar of 3.5% and 19% for predicting no change", "least_change_taken_as_resolved": "7%"}, "dielectric constant κ": {"bar": "missed, with an error in a change of 37% (45% among films), against a bar of 15% and 90% for predicting no change", "least_change_taken_as_resolved": "57%"}, "Tauc gap": {"bar": "missed, with an error in a change of 23%, against a bar of 9% and 39% for predicting no change", "least_change_taken_as_resolved": "26%"}, "mean bond length": {"bar": "missed, with an error in a change of 2.7% among films, against a bar of 2% and 22% for predicting no change", "least_change_taken_as_resolved": "4%"}, "mean coordination number": {"bar": "missed, with an error in a change of 13% (15% among films), against a bar of 10% and 69% for predicting no change", "least_change_taken_as_resolved": "17%"}}}, "caution": "Some of these results are doubtful; see the notes after them.", "atoms_in_the_cell": {"B": 5, "N": 17, "O": 44, "Si": 31}, "density_g_per_cm3": 2.355, "youngs_modulus_gpa": 99.719, "mean_coordination": 3.861, "mean_bond_length_angstrom": 1.632, "formation_energy_ev_per_atom": -2.274, "static_dielectric_constant": 4.64, "refractive_index": 1.601, "tauc_gap_ev": 4.992, "bulk_modulus_gpa": 67.714, "shear_modulus_gpa": 39.742, "electronic_dielectric_constant": 2.521, "hse06_gap_between_levels_at_gamma_ev": 4.701, "failures": [], "structure_from_the_learned_potential": {"cubic_cell_side_angstrom": 10.879, "positions_angstrom": {"B": [[1.42, 0.538, 1.59], [1.068, 5.212, 6.58], [8.402, 9.748, 3.157], [4.77, 4.422, 8.081], [10.716, 5.771, 8.573]], "N": [[5.249, 8.683, 4.709], [1.678, 0.53, 0.145], [1.089, 3.267, 10.302], [9.362, 7.43, 10.805], [6.888, 8.292, 1.013], [8.479, 4.79, 1.118], [9.106, 9.807, 1.832], [4.64, 9.568, 2.143], [3.859, 6.755, 2.929], [9.885, 5.053, 9.52], [9.757, 0.602, 10.577], [8.403, 4.516, 5.782], [8.912, 7.173, 2.598], [0.631, 4.778, 7.89], [3.049, 1.81, 8.506], [1.8, 4.762, 2.328], [6.24, 9.224, 9.336]], "O": [[9.829, 2.471, 8.522], [8.952, 9.182, 4.227], [1.714, 0.348, 6.276], [2.872, 9.465, 4.743], [2.352, 0.26, 2.536], [4.646, 7.272, 10.702], [0.323, 9.093, 4.989], [2.726, 7.126, 8.862], [7.093, 10.167, 3.082], [6.085, 6.105, 5.425], [5.818, 3.554, 5.186], [1.928, 8.769, 7.064], [4.492, 1.462, 1.801], [0.226, 9.235, 9.808], [3.483, 2.332, 5.931], [4.165, 4.667, 6.909], [6.434, 3.059, 1.351], [9.937, 4.978, 3.406], [6.613, 0.025, 0.535], [9.764, 6.86, 5.282], [1.941, 6.233, 6.422], [2.627, 5.502, 10.787], [7.738, 0.598, 8.907], [4.522, 0.439, 4.141], [3.426, 4.483, 4.443], [4.655, 5.268, 9.127], [4.231, 10.788, 6.659], [4.288, 4.195, 2.004], [5.248, 0.825, 9.428], [4.201, 2.917, 10.638], [0.795, 0.828, 8.788], [0.103, 5.533, 0.951], [0.544, 7.206, 3.287], [0.156, 0.735, 2.076], [4.265, 7.475, 6.837], [8.813, 8.763, 8.447], [8.087, 2.758, 10.305], [5.424, 3.222, 8.291], [6.985, 6.948, 9.326], [10.772, 7.103, 8.427], [8.732, 1.909, 1.814], [0.401, 4.717, 5.489], [7.191, 4.97, 3.422], [6.825, 8.15, 6.825]], "Si": [[9.742, 5.219, 5.214], [4.861, 2.92, 1.259], [0.426, 5.726, 2.676], [4.252, 3.711, 5.577], [3.957, 0.221, 2.636], [0.348, 10.808, 10.054], [10.786, 3.681, 9.015], [7.268, 8.275, 8.347], [10.177, 8.018, 4.209], [8.623, 8.204, 1.292], [4.555, 2.219, 9.21], [1.527, 4.574, 0.587], [4.442, 8.198, 3.242], [6.307, 9.776, 1.691], [9.485, 5.722, 0.101], [8.864, 1.595, 9.505], [3.668, 6.301, 9.857], [5.613, 7.533, 5.936], [8.441, 5.577, 2.651], [1.836, 1.72, 9.735], [1.591, 9.662, 5.751], [3.054, 1.093, 6.877], [6.123, 7.863, 10.417], [3.404, 5.158, 2.968], [4.338, 10.096, 5.184], [6.512, 10.815, 9.77], [6.947, 4.747, 5.053], [9.989, 8.161, 9.374], [9.567, 0.549, 1.384], [7.969, 3.119, 0.982], [2.714, 7.38, 7.272]]}}, "structure_relaxed_by_dft": {"cubic_cell_side_angstrom": 10.959, "positions_angstrom": {"B": [[1.445, 0.44, 1.505], [1.007, 5.223, 6.738], [8.512, 9.621, 3.057], [4.816, 4.461, 8.18], [10.809, 5.851, 8.729]], "N": [[5.142, 8.743, 4.744], [1.669, 0.547, 0.061], [1.134, 3.372, 10.498], [9.5, 7.641, 10.629], [6.942, 8.333, 0.895], [8.745, 4.484, 1.142], [9.188, 9.758, 1.753], [4.723, 9.586, 2.12], [3.95, 6.765, 2.914], [10.029, 5.216, 9.772], [9.822, 0.596, 10.624], [8.405, 4.638, 5.796], [8.987, 6.833, 1.877], [0.602, 4.797, 8.058], [3.138, 1.889, 8.653], [1.785, 4.924, 2.444], [6.328, 9.3, 9.324]], "O": [[9.777, 2.644, 8.787], [9.073, 8.942, 4.074], [1.758, 0.418, 6.537], [2.77, 9.642, 4.889], [2.408, 0.154, 2.424], [4.689, 7.377, 10.701], [0.25, 9.329, 5.335], [2.703, 7.093, 8.964], [7.198, 10.027, 3.046], [6.04, 6.186, 5.4], [5.842, 3.643, 5.2], [1.978, 8.832, 7.23], [4.56, 1.403, 1.769], [0.202, 9.491, 9.474], [3.543, 2.388, 6.027], [4.221, 4.719, 6.999], [6.514, 3.062, 1.613], [10.0, 5.139, 3.504], [6.676, 10.936, 0.485], [9.908, 6.933, 5.468], [1.878, 6.261, 6.54], [2.726, 5.573, 0.04], [7.839, 0.545, 8.907], [4.495, 0.4, 4.112], [3.431, 4.562, 4.544], [4.665, 5.288, 9.238], [4.283, 10.922, 6.688], [4.219, 4.097, 2.114], [5.339, 0.838, 9.452], [4.415, 2.959, 10.772], [0.766, 1.119, 8.845], [0.173, 5.744, 1.022], [0.428, 7.381, 3.405], [0.18, 0.551, 2.022], [4.231, 7.486, 6.905], [8.861, 8.797, 8.246], [7.864, 2.524, 10.476], [5.493, 3.268, 8.37], [7.011, 7.008, 9.278], [10.877, 7.154, 8.381], [8.769, 1.704, 1.856], [0.329, 4.739, 5.64], [7.233, 5.105, 3.431], [6.773, 8.224, 6.8]], "Si": [[9.79, 5.293, 5.3], [4.95, 2.905, 1.356], [0.395, 5.897, 2.736], [4.288, 3.783, 5.654], [4.007, 0.157, 2.583], [0.338, 0.042, 9.987], [10.827, 3.793, 9.262], [7.309, 8.335, 8.295], [10.421, 8.155, 4.555], [8.69, 8.257, 1.02], [4.673, 2.26, 9.331], [1.55, 4.707, 0.684], [4.534, 8.215, 3.212], [6.381, 9.787, 1.623], [9.543, 5.934, 0.295], [8.856, 1.594, 9.613], [3.694, 6.336, 9.967], [5.543, 7.589, 5.96], [8.512, 5.396, 2.55], [1.875, 1.848, 9.848], [1.621, 9.83, 6.015], [3.144, 1.171, 7.022], [6.171, 7.929, 10.38], [3.421, 5.182, 3.042], [4.288, 10.197, 5.214], [6.591, 10.884, 9.783], [6.954, 4.856, 5.06], [10.085, 8.307, 9.196], [9.657, 0.423, 1.346], [8.015, 2.948, 1.061], [2.689, 7.39, 7.382]]}}, "notes_on_the_results": {"known_limit": "Over the 6 cells of amorphous Si₈₇B₁₃ oxynitride with 28% N, 3 of the 28 B atoms have only two neighbours. The learned potential's fast quench often leaves such atoms, so boron's coordination here, and the properties that depend on it, needn't be a real glass's."}, "run_times": ["melt and quench on the learned potential PET-MAD-S 1.6 (with VASP's single points, to correct its pressure), 6 runs (97 to 100 atoms): 3,587 to 6,885 s each on 4 vCPUs (AMD EPYC).", "r²SCAN+rVV10 relaxation in VASP, 6 runs (97 to 100 atoms): 140 to 792 s each on 16 vCPUs (AMD EPYC, Intel Xeon).", "r²SCAN response to a field in VASP, 4 runs (97 to 100 atoms): 593 to 1,117 s each on 16 vCPUs (AMD EPYC, Intel Xeon).", "r²SCAN response to a field in VASP (again, by damped steps, as the Born charges had missed their sum rule), 2 runs (97 atoms): 839 to 983 s each on 16 vCPUs (AMD EPYC, Intel Xeon).", "r²SCAN+rVV10 force constants in VASP, 4 runs (97 to 100 atoms): 400 to 766 s each on 16 vCPUs (AMD EPYC).", "r²SCAN+rVV10 elastic constants in VASP, 6 runs (97 to 100 atoms): 524 to 1,467 s each on 16 vCPUs (AMD EPYC, Intel Xeon).", "HSE06 levels in VASP, 4 runs (97 to 100 atoms): 55 to 222 s each on 16 vCPUs (AMD EPYC, Intel Xeon).", "r²SCAN optical spectrum in VASP, 4 runs (97 to 100 atoms): 308 to 654 s each on 16 vCPUs (AMD EPYC, Intel Xeon)."]}